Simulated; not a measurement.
{"series": "Knocking N off bare TiN(100), from atom 56", "what_changes": "the kick's angle from the normal, at one azimuth", "about": "These values are gathered from the members' own records, and the series may have further members that aren't given here. A pair of members is compared in the methods that have both. The methods disagree on it if two put it in opposite orders, each by more than any stated margin, and it's otherwise too close to tell if one is within that margin. Signs are counted likewise. A percentage is null where the mean size is within the margin. Agreement between methods doesn't show that they're right.", "quantities": [{"quantity": "the least kick that takes it off, in eV", "methods_and_checks": ["Molecular dynamics in r²SCAN in VASP, on few k-points, with each threshold found to within 3%. Where surfaces are compared, each has one site, chosen for its few bonds to the host, and beside a foreign atom if any is. It needn't be the easiest site. A group's atoms all get the same velocity, and the threshold for a recoil of just one of them could be quite different. A sample was searched again in other functionals. Three thresholds in r²SCAN were checked against electron-beam damage. A threshold's largest part is the energy to free an atom, which was checked by 24 elements' cohesive energies, without zero-point or spin–orbit terms. In r²SCAN those are a mean of 0.36 eV (6%) off, and the differences between elements 0.51 eV (25%), of which 94% have the right sign. The three thresholds meet the marks that were set beforehand, and those differences miss theirs, of 20%. Neither check has a surface of this sort, so it's unchecked."], "members": [{"member": "0°", "r²SCAN": 9.38}, {"member": "25°", "note": "After a weaker kick it comes back while moving fast sideways, and might then bounce off.", "r²SCAN": 11.4}, {"member": "50°", "note": "It probably has to squeeze past another atom. After a weaker kick it comes back while moving fast sideways, and might then bounce off.", "r²SCAN": 12.0}]}, {"quantity": "the frozen removal energy, in eV", "methods_and_checks": ["In VASP, on few k-points. The energy to take the kicked atoms far away with every atom frozen, theirs and the slab's, as single points on the r²SCAN structure. The slab and the free atoms are each neutral, and each the lowest that a few starting spins led to. The other methods start from r²SCAN's electronic states, and only rVV10 has long-range dispersion. Nothing relaxes, so it's more than a desorption energy. It can't be measured."], "members": [{"member": "0°", "r²SCAN": 8.37, "r²SCAN+rVV10": 8.49, "PBEsol": 8.94, "RPBE": 7.87}, {"member": "25°", "r²SCAN": 8.37, "r²SCAN+rVV10": 8.49, "PBEsol": 8.94, "RPBE": 7.87}, {"member": "50°", "r²SCAN": 8.37, "r²SCAN+rVV10": 8.49, "PBEsol": 8.94, "RPBE": 7.87}], "agreement": {"margin": 0.1, "all methods": {"on_each_member's_sign": {"agree": 3, "disagree": 0}, "on_each_pair's_order": {"agree": 0, "disagree": 0, "too_close_to_tell": 3}}, "r²SCAN+rVV10 against r²SCAN": {"on_each_member's_sign": {"agree": 3, "disagree": 0}, "on_each_pair's_order": {"agree": 0, "disagree": 0, "too_close_to_tell": 3}, "mean_difference": 0.12, "mean_absolute_difference_as_percent_of_the_mean_size": 1.4, "mean_absolute_difference_in_changes_between_members_as_percent_of_their_mean_size": null}, "PBEsol against r²SCAN": {"on_each_member's_sign": {"agree": 3, "disagree": 0}, "on_each_pair's_order": {"agree": 0, "disagree": 0, "too_close_to_tell": 3}, "mean_difference": 0.57, "mean_absolute_difference_as_percent_of_the_mean_size": 6.8, "mean_absolute_difference_in_changes_between_members_as_percent_of_their_mean_size": null}, "RPBE against r²SCAN": {"on_each_member's_sign": {"agree": 3, "disagree": 0}, "on_each_pair's_order": {"agree": 0, "disagree": 0, "too_close_to_tell": 3}, "mean_difference": -0.5, "mean_absolute_difference_as_percent_of_the_mean_size": 6.0, "mean_absolute_difference_in_changes_between_members_as_percent_of_their_mean_size": null}}}]}